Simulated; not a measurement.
{"formula": "GaAl2VO6", "space_group": "R3", "property": "altermagnetism and spin splitting", "method": {"name": "r²SCAN+U (U = 1 eV on V)", "program": "dft", "known_error": "Its classing of a given order agreed with a second analysis for all 137 antiferromagnets in our tests, so it is as sure as the calculated order and structure."}, "notes": ["These values belong to the calculated collinear order, which may well not be the real one, and another order would have others.", "The remaining notes are on the crystal's structure and ground state.", "In our tests on oxides, the gap in r²SCAN with a U missed measured ones by 0.5 eV on average, and was about as often too wide as too narrow.", "r²SCAN+U can choose the wrong magnetic order, or give one to a crystal that really has none."], "values": {"is_altermagnet": false, "largest_spin_moment_within_a_sphere_μB": 1.53}, "structure": {"cell": {"a": 4.907, "c": 13.226}, "sites": [["Ga", "3a", 0, 0, 0], ["Al", "3a", 0, 0, 0.2067], ["Al", "3a", 0, 0, 0.71], ["V", "3a", 0, 0, 0.5021], ["O", "9b", 0.0366, 0.6849, 0.2761], ["O", "9b", 0.0447, 0.353, 0.7755]], "relaxed_in": "r²SCAN+U (U = 1 eV on V)", "starting_structure": "a calculated one from the Alexandria database"}, "ground_state": {"method": "r²SCAN+U", "program": "dft", "energy_above_hull_meV_per_atom": 38, "magnetic_order": "antiferromagnetic"}, "notes_on_the_results": {"notes": ["In the calculated order, spins are opposed in 2/3 of the V–V pairs at 4.91 Å and in 2/3 at 5.24 Å. The real crystal's pattern can be another.", "It isn't an altermagnet, since a translation takes one spin's atoms to the other's, which makes the two spins' bands the same at every k-point. None of the orders that were searched is one."]}}